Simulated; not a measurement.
{"formula": "Mn3O2(BO3)", "space_group": "P2/m", "property": "orbital make-up of the electronic states", "method": {"name": "r²SCAN+U (U = 1.7 eV on Mn), with Löwdin's projections of the states", "program": "our DFT code", "known_error": "In our tests on eleven compounds of Cr to Ni, VASP's U, which acts on other orbitals than our DFT code's, gave the d states 1 to 9 points more of the valence edge, in one made the lowest empty state another band's, and moved the d states' centre up by up to 0.4 eV and the anion's p down by up to 0.6 in the five where those were compared, while another choice of orbitals often changes a share by 10 to 60% of itself."}, "notes": ["Our DFT code projects the states on free atoms' orbitals, made orthogonal by Löwdin's method, and our own script averages over energy, so counts and shares are approximate.", "A shell's centre is the mean energy of the middle 80% of its filled states, over all its element's atoms, and its marks are the means around their 10% and 90% points. Its count includes its share of the bonds, so a formally empty shell has one too.", "What a shell has below the lowest energy that is counted, as in the 2s bands of N, O and F, is left out, so its count can be short.", "Energies are from the valence-band top, and states are counted down to −12 eV. A shell may have gaps between its marks, so its centre is a mean and needn't be a level. Weight in a distant band can pull a mark far out, and the centre too.", "The U lowers the filled states of the shell that it acts on and raises the empty ones, so these figures depend on its size.", "The shares of the highest filled and the lowest empty state are means over any states that are degenerate with them. Those within 0.3 eV can differ, since a flatter band nearby can outweigh that state.", "The rest of the states lies in shells that aren't named, such as most elements' outer s, or in no orbital, as between the atoms. Most metals' empty p shells aren't projected on, so their neighbours' counts and shares take in part of that weight.", "The remaining notes are on the crystal's structure and ground state.", "In our tests on oxides of divalent Mn or Ni, the gap in r²SCAN with a U was mostly too narrow, by up to 1.8 eV.", "r²SCAN+U can choose the wrong magnetic order, or give one to a crystal that really has none."], "caution": "The crystal's structure or ground state is in some doubt; see the notes after the results.", "values": {"filled_shells": {"Mn 3d": {"electrons_per_atom": 5.1, "centre_eV": -3.23, "lower_mark_eV": -6.0, "upper_mark_eV": -0.8}, "B 2p": {"electrons_per_atom": 1.0, "centre_eV": -6.02, "lower_mark_eV": -7.2, "upper_mark_eV": -3.3}, "O 2p": {"electrons_per_atom": 5.1, "centre_eV": -4.44, "lower_mark_eV": -7.2, "upper_mark_eV": -1.7}}, "shares_within_0.3_eV_of_the_valence_band_top_percent": {"Mn 3d": 52, "O 2p": 44, "B 2p": 1, "the rest": 3}, "shares_within_0.3_eV_of_the_conduction_band_bottom_percent": {"Mn 3d": 51, "O 2p": 44, "the rest": 5}, "shares_of_the_highest_filled_state_percent": {"Mn 3d": 53, "O 2p": 43, "B 2p": 1, "the rest": 3}, "shares_of_the_lowest_empty_state_percent": {"Mn 3d": 54, "O 2p": 41, "the rest": 5}}, "structure": {"cell": {"a": 5.571, "b": 3.028, "c": 11.077, "beta": 96.07}, "sites": [["Mn", "1a", 0, 0, 0], ["Mn", "1c", 0, 0, 0.5], ["Mn", "1d", 0.5, 0, 0], ["Mn", "1h", 0.5, 0.5, 0.5], ["Mn", "2n", 0.2118, 0.5, 0.769], ["B", "2m", 0.2946, 0, 0.259], ["O", "2m", 0.0668, 0, 0.1935], ["O", "2m", 0.3125, 0, 0.3835], ["O", "2m", 0.4991, 0, 0.8006], ["O", "2n", 0.1699, 0.5, 0.5842], ["O", "2n", 0.2589, 0.5, 0.9744]], "relaxed_in": "r²SCAN+U (U = 1.7 eV on Mn)", "starting_structure": "a guess, made by putting other elements into another crystal's structure, and relaxing or resizing it with learned potentials"}, "ground_state": {"method": "r²SCAN+U", "program": "our DFT code", "energy_above_hull_meV_per_atom": 1, "magnetic_order": "antiferromagnetic"}, "notes_on_the_results": {"notes": ["The remaining notes are on the crystal's structure and ground state.", "In its magnetic order, a distortion shifts atoms by up to 0.06 Å, which is averaged out in the structure that is given.", "The electrons with a U may settle in several states, and this is the lowest that a search found in this cell."]}, "run_times": {"this_property": ["Our DFT code, r²SCAN+U single point with density of states (36 atoms, 90 k-points, 450-point k-mesh for the density of states, spin-polarised): 8.4 min on 16 vCPUs (Intel Xeon)."]}}